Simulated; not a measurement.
{"formula": "CaLaAu2", "space_group": "P2_1/m", "property": "electric field gradients and quadrupole couplings", "method": {"name": "r²SCAN", "program": "dft", "known_error": "These runs use's own PAW data, which differ from the ground state's."}, "notes": ["The gradients are for atoms at rest. Vzz is the tensor's principal value of largest size. A coupling is the size of eQVzz/h, for the isotope's tabulated quadrupole moment Q (Stone, IAEA, INDC(NDS)-0833, 2021). A site's number counts its element's sites in the structure's order.", "Spin–orbit coupling is left out, which can move the gradients at and beside Au. In our tests it moved some heavy elements' by next to nothing, and Bi's in Bi₂Se₃ by over half."], "caution": "Some of these results are doubtful; see the notes after them.", "values": {"sites": {"Ca": {"Vzz_1e21_V_per_m2": -1.46, "asymmetry": 0.89, "isotope": "43Ca", "quadrupole_coupling_size_MHz": 1.44, "highest_NQR_line_MHz": 0.283}, "La": {"Vzz_1e21_V_per_m2": 6.84, "asymmetry": 0.33, "isotope": "139La", "quadrupole_coupling_size_MHz": 34.1, "highest_NQR_line_MHz": 7.22}, "Au1": {"Vzz_1e21_V_per_m2": 18.4, "asymmetry": 0.48, "Vzz_axis": "at 75° to its shortest bond (to Au)", "isotope": "197Au", "quadrupole_coupling_size_MHz": 243, "highest_NQR_line_MHz": 126}, "Au2": {"Vzz_1e21_V_per_m2": 14.6, "asymmetry": 0.99, "isotope": "197Au", "quadrupole_coupling_size_MHz": 193, "highest_NQR_line_MHz": 111}}}, "structure": {"cell": {"a": 5.847, "b": 4.781, "c": 7.568, "beta": 90.87}, "sites": [["Ca", "2e", 0.1432, 0.25, 0.184], ["La", "2e", 0.354, 0.25, 0.6882], ["Au", "2e", 0.6472, 0.25, 0.0389], ["Au", "2e", 0.8491, 0.25, 0.537]], "relaxed_in": "r²SCAN", "starting_structure": "a guess, made by putting other elements into another crystal's structure, and relaxing or resizing it with learned potentials"}, "ground_state": {"method": "r²SCAN", "program": "dft", "energy_above_hull_meV_per_atom": 0, "magnetic_order": "none"}, "notes_on_the_results": {"notes": ["By Löwdin's projections in the DFT code, Au1's d orbitals hold 9.65 electrons, and dxy + dx²−y² − (dxz + dyz)/2 − dz² is +0.01, with z along the axis of Vzz; Au2's d orbitals hold 9.61 electrons, and dxy + dx²−y² − (dxz + dyz)/2 − dz² is −0.01, with z along the axis of Vzz. These counts move charge from anions to cations, so they compare only between sites with like neighbours, and to about 0.03 electron. A positive imbalance makes Vzz more positive, but uneven p orbitals, which aren't counted, often outweigh it.", "The gradient at Au1 and Au2 is less sure than the known error says. Those of linear gold(I) were 11 to 38% too small, and those of square-planar gold(III) up to 1.9 mm/s off, most of all where the measured one is near zero.", "At Ca and La, a coarser mesh of k-points may change the gradient by up to a quarter, or by 0.04 × 10²¹ V/m² where it is small.", "Where the asymmetry is near 1, Vzz's sign and axis say little.", "The remaining notes are on the crystal's structure and ground state.", "Learned potentials relaxed some other structures of this formula and put them higher, and DFT didn't calculate them, so one may still be lower."]}, "run_times": {"this_property": ["r²SCAN single point with electric field gradients (8 atoms, 1,848 k-points): 2.3 min on 16 vCPUs (Intel Xeon).", "r²SCAN single point with electric field gradients on a coarser k-mesh as a check (8 atoms, 864 k-points): 2.3 min on 4 vCPUs (Intel Xeon).", "r²SCAN single point (8 atoms, 420 k-points): 11 s on 16 vCPUs (AMD EPYC).", "Together these used 49 vCPU-minutes."]}}